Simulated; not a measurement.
{"formula": "FePdIrO6", "space_group": "P-31c", "property": "orbital make-up of the electronic states", "method": {"name": "r²SCAN+U (U = 2.5 eV on Fe), with Löwdin's projections of the states", "program": "our DFT code", "known_error": "In our tests on eleven compounds of Cr to Ni, VASP's U, which acts on other orbitals than our DFT code's, gave the d states 1 to 9 points more of the valence edge, in one made the lowest empty state another band's, and moved the d states' centre up by up to 0.4 eV and the anion's p down by up to 0.6 in the five where those were compared, while another choice of orbitals often changes a share by 10 to 60% of itself."}, "notes": ["Our DFT code projects the states on free atoms' orbitals, made orthogonal by Löwdin's method, and our own script averages over energy, so counts and shares are approximate.", "A shell's centre is the mean energy of the middle 80% of its filled states, over all its element's atoms, and its marks are the means around their 10% and 90% points. Its count includes its share of the bonds, so a formally empty shell has one too.", "What a shell has below the lowest energy that is counted, as in the 2s bands of N, O and F, is left out, so its count can be short.", "Energies are from the Fermi level, and states are counted down to −12 eV. A shell may have gaps between its marks, so its centre is a mean and needn't be a level. Weight in a distant band can pull a mark far out, and the centre too.", "The U lowers the filled states of the shell that it acts on and raises the empty ones, so these figures depend on its size.", "Densities of states are of both spins, and are converged to about 5%, except beside narrow peaks and in dips. Those at the Fermi level are averaged over about 0.1 eV, so beside a steep edge they take in its tail.", "The rest of the states lies in shells that aren't named, such as most elements' outer s, or in no orbital, as between the atoms. Most metals' empty p shells aren't projected on, so their neighbours' counts and shares take in part of that weight.", "These states are calculated without spin–orbit coupling, which would split Ir 5d.", "The remaining notes are on the crystal's structure and ground state.", "The magnetic orders were compared without spin–orbit coupling, which is strong on Ir, and can change which is lowest.", "r²SCAN+U can choose the wrong magnetic order, or give one to a crystal that really has none."], "caution": "The crystal's structure or ground state is in some doubt; see the notes after the results.", "values": {"filled_shells": {"Fe 3d": {"electrons_per_atom": 5.6, "centre_eV": -6.34, "lower_mark_eV": -8.0, "upper_mark_eV": -2.2}, "Pd 4d": {"electrons_per_atom": 8.0, "centre_eV": -3.87, "lower_mark_eV": -7.0, "upper_mark_eV": -1.3}, "Ir 5d": {"electrons_per_atom": 6.3, "centre_eV": -4.65, "lower_mark_eV": -7.6, "upper_mark_eV": -0.6}, "O 2p": {"electrons_per_atom": 4.9, "centre_eV": -4.1, "lower_mark_eV": -7.4, "upper_mark_eV": -1.0}}, "states_at_the_fermi_level_per_eV_per_atom": 0.26, "mean_states_per_eV_per_atom_in_ranges_from_the_fermi_level": {"−1.5 to 0 eV": 0.57, "−0.3 to 0 eV": 0.42, "0 to 0.3 eV": 0.2, "0 to 1.5 eV": 0.39}, "shares_at_the_fermi_level_percent": {"O 2p": 54, "Ir 5d": 26, "Pd 4d": 13, "Fe 3d": 3, "the rest": 4}, "states_at_the_fermi_level_per_eV_per_atom_of_its_element": {"Fe 3d": 0.064, "Pd 4d": 0.3, "Ir 5d": 0.63, "O 2p": 0.21}}, "structure": {"cell": {"a": 5.028, "c": 8.585}, "sites": [["Fe", "2c", "1/3", "2/3", 0.25], ["Pd", "2b", 0, 0, 0], ["Ir", "2d", "2/3", "1/3", 0.25], ["O", "12i", 0.0034, 0.3489, 0.6268]], "relaxed_in": "r²SCAN+U (U = 2.5 eV on Fe)", "starting_structure": "a calculated one from the Alexandria database"}, "ground_state": {"method": "r²SCAN+U", "program": "our DFT code", "energy_above_hull_meV_per_atom": 84, "magnetic_order": "ferrimagnetic"}, "notes_on_the_results": {"notes": ["Within 1.5 eV of the Fermi level the density of states, per eV and atom and averaged over about 0.1 eV, is highest (0.86) at −0.90 eV. It stays above half of that from −1.63 to −0.63 eV, which reaches beyond those 1.5 eV. Within 1.5 eV of the Fermi level it is lowest (0.19) at +0.20 eV.", "The remaining notes are on the crystal's structure and ground state.", "The electrons with a U may settle in several states, and this is the lowest that a search found in this cell.", "The crystal comes out as a metal with its U, which suits insulators: a U favours moments, and an order of charges or orbitals that would open a gap can be missed."]}, "run_times": {"this_property": ["Our DFT code, r²SCAN+U single point with density of states (18 atoms, 256 k-points, 1,800-point k-mesh for the density of states, spin-polarised): 51 s on 16 vCPUs (AMD EPYC)."]}}